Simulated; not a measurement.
{"formula": "CrPt8", "space_group": "I4/mmm", "property": "magnetic ground state among collinear orders", "method": {"name": "r²SCAN", "program": "dft", "known_error": "On metals of V to Ni other than oxides and halides in our tests, it told rightly whether a magnet has a net moment or is an antiferromagnet in 82 of 96, made strong magnets' net moments 14% too large on average, and gave moments to 13 of 22 that have no magnetic order. Its competing phases and elements may have used any of our builds. Put on one zero, their energies agreed within 0.13 meV per atom in nine of ten, but about one magnetic run in fifty ended in another state."}, "notes": ["The moments are spins alone, and a site's is that within a sphere whose radius is about 0.4 of its atom's shortest bond.", "A label such as Pt1 counts that element's sites, in the structure's order.", "The values with spin–orbit coupling rest on a further run, with no atom moved and the spins started along c. All the others leave it out.", "The polarisation is averaged over about 0.1 eV.", "Moments that are too large can reverse the polarisation's sign, as they do in iron.", "In our tests r²SCAN made most magnetic metals' net moments too large, a few by over half. A weak moment can be several times too large, and even a large one may not be real."], "caution": "Some of these results are doubtful; see the notes after them.", "structure": {"cell": {"a": 8.328, "c": 3.906}, "sites": [["Cr", "2a", 0, 0, 0], ["Pt", "8h", 0.3371, 0.3371, 0], ["Pt", "8i", 0.3296, 0, 0]], "relaxed_in": "r²SCAN", "starting_structure": "a calculated one, made by putting other elements into a structure from the Materials Project or the Crystallography Open Database and relaxing it with the learned potential PET-OMat"}, "values": {"magnetic_order": "ferromagnetic", "kind_of_order_is_decided_in_this_method": true, "net_moment_μB_per_formula_unit": 2.28, "magnetisation_T": 0.2, "site_moments_μB": {"Cr": 2.92, "Pt1": -0.11, "Pt2": -0.08}, "spin_polarisation_at_fermi_level_percent": 37, "with_spin_orbit": {"sizes_of_spin_moments_μB": {"Cr": 2.95}, "net_spin_moment_μB_per_formula_unit": 3.1}, "without_it_on_the_same_k_points": {"sizes_of_spin_moments_μB": {"Cr": 2.94}, "net_spin_moment_μB_per_formula_unit": 3.19}, "list_of_orders": [{"order": "parallel spins", "energy_meV_per_magnetic_atom": 0}, {"order": "spins opposed in none of the Cr–Cr pairs at 3.92 Å and 1/4 at 6.20 Å", "energy_meV_per_magnetic_atom": 28}, {"order": "spins opposed in all of the Cr–Cr pairs at 3.92 Å and half at 6.20 Å", "energy_meV_per_magnetic_atom": 30}, {"order": "spins opposed in none of the Cr–Cr pairs at 3.92 Å and half at 6.20 Å", "energy_meV_per_magnetic_atom": 44}]}, "ground_state": {"method": "r²SCAN", "program": "dft", "energy_above_hull_meV_per_atom": 0}, "notes_on_the_results": {"notes": ["By their coarse meshes of k-points, the list's energies can be several meV off.", "This is the lowest state found from six collinear starts. The list's distances and energies, per Cr, are from rougher runs with fewer k-points, on the structure relaxed from parallel spins. With the two compared states relaxed and with the full k-points, the best other state of short period (spins opposed in all of the pairs at 3.92 Å and half at 6.20 Å) lies 37 meV per Cr higher. An order that turns over less often, as with two layers up and two down, or unevenly, as with one spin in four, lies closer to parallel spins, at +28 meV per Cr in the rougher runs, but isn't counted as the best other state. The list leaves out further states, from +47 up."]}}